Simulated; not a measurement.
{"subject": "A step of wet etching: the Si–C bond of Si(OH)₃–CH=CH₂, attacked in water by H₃O⁺ (hydrolysis), with 3 further water molecules", "context": "The cluster is a free molecule that stands for one site of a low-k film, as made or after a plasma, with no lattice to hold it. The etchant is met in acid baths. Clusters and etchants are crossed systematically, so this needn't be a workable etch, and one step's rate isn't a film's etch rate.", "cluster_smiles": "C=[CH:2][Si:1](O)(O)O", "etchant_smiles": "[OH3+:3]", "numbered_atoms": "1 is the centre, 2 leaves it, and 3 or an atom like it attacks. Protons on N, O, S and halogens are free to move, so the names are of the starting forms.", "total_charge": 1, "method": {"search": "A learned potential (OrbMol-v2), with a correction for the solvent that we fitted to DFT, searched at random for the complexes, intermediates and saddles, with protons passing directly or by way of the other molecules. It kept only paths on which the named etchant breaks the named bond, though a water may bind the centre too, and which leave the cluster's other bonds whole. So an attack by another of the molecules, on another bond or on a capping group may be faster. Most of that search ran on a quicker network that we taught to copy the potential, which then refined the lowest. All structures are closed shells, so no path by way of radicals, or of the solid's own electrons and holes, was searched.", "structures_and_vibrations": "B3LYP-D4 in PySCF, in a C-PCM continuum of water with SMD's radii (but at least 2 Å for metals), then converged the lowest candidates, followed each saddle downhill to both its ends by relaxations in short steps, and gave the vibrations, by differences of its forces. Its basis is def2-SVP on H to F, and def2-TZVP on heavier atoms without the main groups' f functions, with diffuse functions on N, chalcogens and halogens. Every structure, vibration and energy here is from DFT or beyond. ", "energies": "Final energies are single points by PySCF, in the def2-TZVPD basis with density fitting, in SMD's continuum of water at 25 °C, with SMD18's radii for Br and I and at least 2 Å for each metal. Elements past Kr have def2's scalar-relativistic core potentials, and there is no other relativity, no spin–orbit coupling and no counterpoise correction. The second continuum is C-PCM, with 1.2 times the van der Waals radii (1.32 Å for H, and at least 2.4 Å for metals) and no surface tensions. The values in a vacuum are on the same structures. There most ions with two or more negative charges don't bind their last electrons, which only the basis holds in. CCSD(T) is a composite estimate of its basis limit in a vacuum, with ωB97M-V's solvation energy added: Hartree–Fock in quadruple zeta, MP2's correlation extrapolated from triple and quadruple zeta (both by PySCF), and Psi4's DLPNO-CCSD(T) less its local MP2 in triple zeta, with its normal cut-offs, but for a tight one on pairs and looser ones on triples. The bases are jun-cc-pV(n+d)Z for H, B to F and Al to Cl, cc-pwCVnZ for the d block, and aug-cc-pwCVnZ less its highest diffuse shell for the heavier p block, with core potentials from Cu on. The d block's outer cores and the heavier p block's d shells are correlated, and other cores are frozen. On 14 small reactions of ours, the local approximation was 0.014 eV (0.6% of their mean size) from canonical CCSD(T) on average, and at most 0.04 eV (3%), and bound every complex a little too weakly.", "charges_and_bond_orders": "Charges, Wiberg's bond orders (both in intrinsic atomic orbitals) and frontier levels are ωB97M-V's in SMD. Atoms are numbered by their lines in that point's own structure, and angles are in degrees.", "free_energies": "A free energy adds to each method's energy the zero-point and thermal terms of a rigid rotor and harmonic oscillator, with Grimme's free-rotor entropy for soft modes, at 1 mol/L. Each state is the lowest arrangement that was found for it, with no symmetry number or entropy of conformers, so values are for one bond. Changes of conformer and of hydrogen bonds, the moves of protons away from an intermediate's centre or within the reactants' and products' complexes, and a metal's uptake of water are all taken to be fast.", "barriers_and_rates": "The barrier is the largest rise in free energy along the path, from the separate reactants, their complex, or any intermediate that is reached before that rise's top. B3LYP-D4, with estimated thermal terms, judges which minima off the path are so reached. But where such a minimum seemed deep enough to raise the barrier, and its way in lay within about 30 kJ/mol of that top, ωB97M-V at 25 °C settles it for all methods. Every method's barrier is along the path that is lowest by ωB97M-V, which needn't be its own lowest. Rates are Eyring's, with no tunnelling or recrossing. The continuum is that of pure water at 25 °C at every temperature, which is a rough stand-in for a hot or concentrated bath, and its own entropy is counted in the energy. Bringing molecules together costs a gas's entropy here, so a barrier from the separate reactants probably grows too fast with temperature, by roughly 15 kJ/mol in 100 K, and these rates give no reliable activation energy."}, "known_errors": "These calculations missed their check against measurements, in every method. On 31 measured rates of molecules in water, ωB97M-V's barriers are 13 kJ/mol (17%) off on average, which is over a hundredfold in rate. It orders 49 of 53 clearly different pairs of molecules' rates rightly, but its differences are about as far off as the measured ones are large. Against 19 etch rates of Si, Ge and their compounds, each taken as one site's barrier, it's 27 kJ/mol (30%) off, and orders only 16 of 21 clear pairs rightly, so it doesn't predict selectivities. Its 22 activation energies are 30 kJ/mol (51%) too low on average. No molecule tested an oxidation, fluoride's attack on Si, or any bond of Si or Ge but Si–O, and nothing tested HfO₂, ZrO₂, a low-k film or any III–V compound but AlN. H₃O⁺ has to stay beside the bond, and one of its own few waters attacks, so its barrier is probably higher than in a bath. Water's own path also runs in such a bath, so a barrier above water's doesn't mean that this etchant slows the step. In our own tests, three new searches in place of the one, with an earlier and less thorough way of following them up, moved 102 barriers by 4 kJ/mol (6%) on average, 13 of them by over 10, and by at most 26. Converging and vibrating the structures again in a triple-zeta basis on every atom moved 21 smaller cases' barriers by 1.2 kJ/mol (1.4%) on average, and by at most 4. The forces leave out the grid's response. Adding it, on a finer grid, moved 34 structures' free energies by 0.3 kJ/mol on average (0.4% of a typical barrier), and by at most 3.", "separate_reactants": {"about": "The zero of every level is the cluster alone at 1 mol/L, and the etchant together with its waters at 1 mol/L, each in the continuum.", "cluster": {"centre": "Si3", "centre's_charge": 1.85, "centre's_neighbours": [{"atoms": "Si3–C2", "group": "CH(C), which leaves", "length_ang": 1.842, "bond_order": 0.77, "charge": -0.63}, {"atoms": "Si3–O4", "group": "OH", "length_ang": 1.647, "bond_order": 0.74, "charge": -0.92, "hydrogen_bonds_accepted": 0, "angle_from_the_leaving_atom": 112}, {"atoms": "Si3–O5", "group": "OH", "length_ang": 1.643, "bond_order": 0.76, "charge": -0.91, "hydrogen_bonds_accepted": 0, "angle_from_the_leaving_atom": 107}, {"atoms": "Si3–O6", "group": "OH", "length_ang": 1.647, "bond_order": 0.74, "charge": -0.92, "hydrogen_bonds_accepted": 0, "angle_from_the_leaving_atom": 114}], "highest_filled_eV": -10.302, "lowest_empty_eV": 0.761}, "etchant_with_its_waters": {"molecules": "H₃O⁺ + 3 H₂O", "highest_filled_eV": -12.24, "imaginary_modes_counted_as_real_per_cm": ["30i"]}}, "mechanism": "direct: no adduct of the new group was found to lie on the path", "lowest_path_found": [{"point": "the reactants' complex", "molecules": "SiC₂H₆O₃ + H₃O⁺ + 3 H₂O", "free_energy_at_25_C_kJ_per_mol": {"ωB97M-V": 28.4, "PBE0-D3(BJ)": 20.6, "r²SCAN-D4": 21.0, "LC-ωPBE-D3(BJ)": 29.4, "CCSD(T)": 30.5, "ωB97M-V in C-PCM": 25.2}, "energy_without_thermal_terms_by_ωB97M-V_kJ_per_mol": -40.0, "centre": "Si3", "centre's_charge": 1.84, "centre's_neighbours": [{"atoms": "Si3–C2", "group": "CH(C), which leaves", "length_ang": 1.84, "bond_order": 0.79, "charge": -0.62}, {"atoms": "Si3–O4", "group": "OH", "length_ang": 1.657, "bond_order": 0.71, "charge": -0.88, "hydrogen_bonds_accepted": 1, "angle_from_the_leaving_atom": 112}, {"atoms": "Si3–O5", "group": "OH", "length_ang": 1.627, "bond_order": 0.8, "charge": -0.92, "hydrogen_bonds_accepted": 0, "angle_from_the_leaving_atom": 109}, {"atoms": "Si3–O6", "group": "OH", "length_ang": 1.656, "bond_order": 0.71, "charge": -0.88, "hydrogen_bonds_accepted": 1, "angle_from_the_leaving_atom": 112}]}, {"point": "saddle 1", "what": "Between the two ends of its descents, H20 moves from O8 to C2.", "unstable_mode_per_cm": "514i", "that_mode_mostly_changes": ["O8–H20", "C2–H20"], "free_energy_at_25_C_kJ_per_mol": {"ωB97M-V": 139.2, "PBE0-D3(BJ)": 127.1, "r²SCAN-D4": 116.5, "LC-ωPBE-D3(BJ)": 142.9, "CCSD(T)": 148.7, "ωB97M-V in C-PCM": 136.9}, "energy_without_thermal_terms_by_ωB97M-V_kJ_per_mol": 75.8, "centre": "Si3", "centre's_charge": 1.9, "centre's_neighbours": [{"atoms": "Si3–C2", "group": "CH₂(C), which leaves", "length_ang": 1.941, "bond_order": 0.53, "charge": -0.69}, {"atoms": "Si3–O4", "group": "OH", "length_ang": 1.629, "bond_order": 0.78, "charge": -0.9, "hydrogen_bonds_accepted": 0, "angle_from_the_leaving_atom": 108}, {"atoms": "Si3–O5", "group": "OH", "length_ang": 1.618, "bond_order": 0.8, "charge": -0.93, "hydrogen_bonds_accepted": 0, "angle_from_the_leaving_atom": 108}, {"atoms": "Si3–O6", "group": "OH", "length_ang": 1.616, "bond_order": 0.81, "charge": -0.92, "hydrogen_bonds_accepted": 0, "angle_from_the_leaving_atom": 108}], "other_changing_bonds": [{"atoms": "C2–H20", "length_ang": 1.247, "bond_order": 0.55}, {"atoms": "O8–H20", "length_ang": 1.468, "bond_order": 0.23}]}, {"point": "intermediate 1", "what": "an intermediate with the bond whole", "molecules": "SiC₂H₇O₃⁺ + 4 H₂O", "free_energy_at_25_C_kJ_per_mol": {"ωB97M-V": 90.5, "PBE0-D3(BJ)": 86.6, "r²SCAN-D4": 79.5, "LC-ωPBE-D3(BJ)": 95.9, "CCSD(T)": 98.2, "ωB97M-V in C-PCM": 88.8}, "energy_without_thermal_terms_by_ωB97M-V_kJ_per_mol": 25.6, "centre": "Si3", "centre's_charge": 1.94, "centre's_neighbours": [{"atoms": "Si3–C2", "group": "CH₂(C), which leaves", "length_ang": 2.446, "bond_order": 0.17, "charge": -0.3}, {"atoms": "Si3–O4", "group": "OH", "length_ang": 1.595, "bond_order": 0.87, "charge": -0.89, "hydrogen_bonds_accepted": 0, "angle_from_the_leaving_atom": 118}, {"atoms": "Si3–O5", "group": "OH", "length_ang": 1.599, "bond_order": 0.84, "charge": -0.9, "hydrogen_bonds_accepted": 1, "angle_from_the_leaving_atom": 97}, {"atoms": "Si3–O6", "group": "OH", "length_ang": 1.586, "bond_order": 0.9, "charge": -0.91, "hydrogen_bonds_accepted": 0, "angle_from_the_leaving_atom": 90}]}, {"point": "saddle 2", "what": "Between the two ends of its descents, Si3–O9 forms and Si3–C2 breaks.", "unstable_mode_per_cm": "41i", "that_mode_mostly_changes": ["Si3–O9"], "free_energy_at_25_C_kJ_per_mol": {"ωB97M-V": 95.8, "PBE0-D3(BJ)": 97.5, "r²SCAN-D4": 88.5, "LC-ωPBE-D3(BJ)": 103.9, "CCSD(T)": 104.7, "ωB97M-V in C-PCM": 90.0}, "energy_without_thermal_terms_by_ωB97M-V_kJ_per_mol": 37.9, "centre": "Si3", "centre's_charge": 1.93, "centre's_neighbours": [{"atoms": "Si3–C2", "group": "CH₂(C), which leaves", "length_ang": 2.554, "bond_order": 0.14, "charge": -0.24}, {"atoms": "Si3–C1", "group": "CH₂(C)", "length_ang": 2.358, "bond_order": 0.21, "charge": -0.39, "angle_from_the_leaving_atom": 32}, {"atoms": "Si3–O4", "group": "OH", "length_ang": 1.59, "bond_order": 0.88, "charge": -0.91, "hydrogen_bonds_accepted": 0, "angle_from_the_leaving_atom": 86}, {"atoms": "Si3–O5", "group": "OH", "length_ang": 1.593, "bond_order": 0.87, "charge": -0.92, "hydrogen_bonds_accepted": 0, "angle_from_the_leaving_atom": 90}, {"atoms": "Si3–O6", "group": "OH", "length_ang": 1.599, "bond_order": 0.84, "charge": -0.9, "hydrogen_bonds_accepted": 0, "angle_from_the_leaving_atom": 121}, {"atoms": "Si3–O9", "group": "OH₂", "length_ang": 3.02, "bond_order": 0.05, "charge": -0.75, "hydrogen_bonds_accepted": 1, "angle_from_the_leaving_atom": 161}]}, {"point": "the products' complex", "molecules": "SiH₄O₄ + C₂H₄ + H₃O⁺ + 2 H₂O", "energy_without_thermal_terms_by_ωB97M-V_kJ_per_mol": -117.3, "centre": "Si3", "centre's_charge": 1.97, "centre's_neighbours": [{"atoms": "Si3–C2", "group": "CH₂(C), which leaves", "length_ang": 3.857, "bond_order": 0, "charge": -0.34}, {"atoms": "Si3–O4", "group": "OH", "length_ang": 1.628, "bond_order": 0.78, "charge": -0.91, "hydrogen_bonds_accepted": 0}, {"atoms": "Si3–O5", "group": "OH", "length_ang": 1.627, "bond_order": 0.77, "charge": -0.9, "hydrogen_bonds_accepted": 0}, {"atoms": "Si3–O6", "group": "OH", "length_ang": 1.64, "bond_order": 0.73, "charge": -0.88, "hydrogen_bonds_accepted": 1}, {"atoms": "Si3–O9", "group": "OH", "length_ang": 1.647, "bond_order": 0.71, "charge": -0.87, "hydrogen_bonds_accepted": 1}]}], "barrier": {"range_over_the_methods_kJ_per_mol": 32.2, "that_range_as_percent_of_ωB97M-V's_barrier": 23, "by_ωB97M-V_it_runs": "from the separate reactants to saddle 1", "its_parts_by_ωB97M-V_kJ_per_mol": {"energy_in_a_vacuum": 36.7, "the_continuum": 39.1, "zero_point_energy": 5.0, "thermal_enthalpy": -5.4, "minus_T_times_entropy": 63.9}, "the_same_rise_by_the_structures'_B3LYP-D4_kJ_per_mol": 126.6}, "rates": [{"celsius": 25, "barrier_by_ωB97M-V_kJ_per_mol": 139.2, "log10_of_the_rate_per_second_with_1_mol_per_L_of_etchant": {"ωB97M-V": -11.6, "PBE0-D3(BJ)": -9.5, "r²SCAN-D4": -7.6, "LC-ωPBE-D3(BJ)": -12.2, "CCSD(T)": -13.3, "ωB97M-V in C-PCM": -11.2}, "log10_of_the_dilute_rate_constant_from_the_separate_reactants_by_ωB97M-V_L_per_mol_s": -11.6}, {"celsius": 80, "barrier_by_ωB97M-V_kJ_per_mol": 150.5, "log10_of_the_rate_per_second_with_1_mol_per_L_of_etchant": {"ωB97M-V": -9.4, "PBE0-D3(BJ)": -7.6, "r²SCAN-D4": -6.0, "LC-ωPBE-D3(BJ)": -9.9, "CCSD(T)": -10.8, "ωB97M-V in C-PCM": -9.0}}, {"celsius": 160, "barrier_by_ωB97M-V_kJ_per_mol": 166.6, "log10_of_the_rate_per_second_with_1_mol_per_L_of_etchant": {"ωB97M-V": -7.1, "PBE0-D3(BJ)": -5.7, "r²SCAN-D4": -4.4, "LC-ωPBE-D3(BJ)": -7.6, "CCSD(T)": -8.3, "ωB97M-V in C-PCM": -6.9}}], "net_reaction": {"about": "That bond's reaction with the neutral reagent, between separate molecules in the continuum with no explicit water, each at 1 mol/L but for water, which is pure. Against eight measured equilibria, ωB97M-V's net reactions are 28 kJ/mol (109%) too favourable for the four in which HF replaces a borate's OH, and 6 (47%) off on average for the rest.", "smiles": "C=C[Si](O)(O)O + O >> C=C + O[Si](O)(O)O", "free_energy_at_25_C_kJ_per_mol": {"ωB97M-V": -103.3, "PBE0-D3(BJ)": -96.8, "r²SCAN-D4": -105.8, "LC-ωPBE-D3(BJ)": -98.9, "CCSD(T)": -103.4, "ωB97M-V in C-PCM": -109.3}, "energy_without_thermal_terms_by_ωB97M-V_kJ_per_mol": -91.2}, "starts_in_the_search": 7850, "series": ["Si(OH)₃ bound to an organic group, in which what changes is the group that leaves", "Si(OH)₃–CH=CH₂ with each etchant"], "structures_ang": {"the separate cluster": ["C 1.510 -1.035 0.882", "C 0.306 -0.459 1.038", "Si -0.606 0.404 -0.309", "O 0.299 0.530 -1.681", "O -1.063 1.862 0.295", "O -1.996 -0.348 -0.770", "H 2.040 -1.017 -0.077", "H 2.020 -1.548 1.705", "H -0.171 -0.513 2.027", "H 1.204 0.868 -1.618", "H -1.611 2.448 -0.250", "H -1.934 -1.192 -1.243"], "the reactants' complex": ["C 1.966 3.132 -1.726", "C 0.771 2.524 -1.812", "Si 0.275 1.081 -0.783", "O 1.386 0.770 0.406", "O -1.218 1.348 -0.194", "O 0.203 -0.324 -1.657", "O -2.235 -0.016 1.968", "O -1.004 -2.279 1.461", "O 1.452 -1.645 1.703", "O -1.424 -2.432 -1.042", "H 2.734 2.803 -1.017", "H 2.229 3.987 -2.360", "H 0.045 2.903 -2.544", "H 1.652 1.488 1.002", "H -1.579 0.840 0.570", "H 0.996 -0.615 -2.134", "H -3.205 -0.078 1.966", "H -1.503 -1.442 1.725", "H -2.005 0.403 2.815", "H -1.086 -3.242 -1.456", "H 0.004 -2.064 1.563", "H 1.518 -0.783 1.223", "H 2.052 -2.250 1.239", "H -0.843 -1.701 -1.366", "H -1.182 -2.406 0.449"], "saddle 1": ["C 0.097 -3.150 -0.716", "C -0.747 -2.264 -0.104", "Si -1.289 -0.716 -1.142", "O -2.391 -1.204 -2.237", "O 0.017 -0.115 -1.883", "O -2.104 0.283 -0.168", "O 1.015 3.220 0.685", "O 0.800 -0.687 1.469", "O -0.800 1.499 1.829", "O 2.005 0.898 -0.406", "H 0.980 -2.798 -1.264", "H -0.056 -4.235 -0.675", "H -1.584 -2.689 0.465", "H -2.135 -1.845 -2.918", "H 0.782 0.273 -1.374", "H -1.657 0.764 0.580", "H 0.671 3.884 0.066", "H 1.594 3.713 1.289", "H 0.228 0.040 1.820", "H -0.031 -1.493 0.565", "H 1.430 -0.215 0.871", "H -1.287 1.862 2.585", "H -0.212 2.219 1.496", "H 2.905 0.959 -0.760", "H 1.766 1.797 -0.074"], "intermediate 1": ["C -1.379 0.826 1.404", "C -2.022 0.821 0.212", "Si -0.303 -0.916 0.125", "O 0.049 -1.685 1.478", "O 0.832 -0.049 -0.595", "O -1.234 -1.784 -0.821", "O 2.622 1.022 0.909", "O 0.085 1.040 -3.112", "O 1.838 -0.567 3.067", "O -1.811 -0.922 -3.171", "H -0.467 1.414 1.559", "H -1.793 0.303 2.270", "H -1.644 1.392 -0.643", "H 0.715 -1.302 2.125", "H 1.554 0.422 -0.041", "H -1.479 -1.478 -1.769", "H 2.468 1.965 1.077", "H -1.622 -1.574 -3.863", "H 2.455 0.571 1.768", "H -2.965 0.284 0.083", "H 0.792 0.965 -3.771", "H 0.489 0.747 -2.269", "H 1.451 -0.122 3.839", "H 2.507 -1.172 3.429", "H -1.137 -0.202 -3.292"], "saddle 2": ["C 0.216 -0.720 2.574", "C 0.347 0.544 3.040", "Si -0.289 0.414 0.570", "O -1.527 1.330 0.966", "O 1.074 1.143 0.183", "O -0.654 -0.980 -0.123", "O 2.942 -0.239 -0.973", "O 1.226 -2.395 -1.349", "O -1.067 1.247 -2.227", "O -3.336 1.770 -0.834", "H -0.720 -1.274 2.700", "H 1.080 -1.273 2.189", "H -0.497 1.072 3.491", "H -2.296 1.488 0.319", "H 1.839 0.629 -0.245", "H 0.039 -1.535 -0.587", "H 3.677 -0.468 -0.384", "H 2.477 -1.088 -1.155", "H -0.957 0.481 -2.812", "H 1.014 -2.630 -2.267", "H 1.438 -3.236 -0.911", "H -0.618 1.975 -2.684", "H 1.301 1.077 2.978", "H -2.689 1.582 -1.555", "H -4.019 1.085 -0.907"], "the products' complex": ["C 1.610 -1.816 0.826", "C 1.728 -1.299 -0.402", "Si 0.388 1.974 1.138", "O 0.239 3.304 2.065", "O 1.838 1.387 1.586", "O 0.265 2.282 -0.468", "O -2.044 -0.559 -0.507", "O -1.287 -3.012 -0.494", "O -0.837 0.893 1.352", "O -0.999 0.754 -2.403", "H 0.686 -1.716 1.404", "H 2.433 -2.360 1.302", "H 2.653 -1.398 -0.981", "H -0.537 3.875 1.960", "H 2.096 0.518 1.231", "H 0.884 2.912 -0.869", "H -1.680 -0.082 -1.353", "H -1.726 -1.535 -0.509", "H 0.905 -0.758 -0.879", "H -1.534 -3.479 -1.309", "H -0.315 -3.047 -0.465", "H -1.607 -0.077 0.257", "H -1.014 0.561 2.246", "H -1.626 1.292 -2.912", "H -0.520 1.385 -1.816"]}, "run_times": ["search by a learned potential (OrbMol-v2) plus a model of solvation (25 atoms): 764 s on 32 vCPUs (AMD EPYC).", "convergence of saddles, with the descents to their ends, by B3LYP-D4 in C-PCM water, in PySCF, 2 runs (25 atoms): 642 to 1,196 s each on 8 vCPUs (AMD EPYC, Intel Xeon).", "relaxation of the lowest candidates by B3LYP-D4 in C-PCM water, in PySCF, 3 runs (25 atoms): 215 to 392 s each on 8 vCPUs (AMD EPYC, Intel Xeon).", "vibrations by B3LYP-D4 in C-PCM water, in PySCF, 5 runs (25 atoms): 406 to 762 s each on 16 vCPUs (AMD EPYC, Intel Xeon).", "search by a learned potential (OrbMol-v2) plus a model of solvation, 2 runs (12 to 13 atoms): 78 to 310 s each on 16 vCPUs (AMD EPYC).", "relaxation of the lowest candidates by B3LYP-D4 in C-PCM water, in PySCF, 5 runs (3 to 13 atoms): 12 to 109 s each on 4 vCPUs (AMD EPYC).", "vibrations by B3LYP-D4 in C-PCM water, in PySCF, 5 runs (3 to 13 atoms): 7 to 197 s each on 4 vCPUs (AMD EPYC, Intel Xeon).", "search by a learned potential (OrbMol-v2) plus a model of solvation, 3 runs (3 to 9 atoms): 10 to 208 s each on 4 vCPUs (AMD EPYC).", "def2-TZVPD single points in PySCF, in four functionals in SMD water, and in ωB97M-V also in C-PCM and a vacuum, 10 runs (3 to 25 atoms): 18 to 726 s each on 4 vCPUs (AMD EPYC, Intel Xeon)."]}